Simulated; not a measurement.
{"formula": "ThIr3B2", "space_group": "P6/mmm", "property": "phonon spectrum", "method": {"name": "harmonic phonons by finite displacements in r²SCAN", "program": "The DFT code for the forces and phonopy 4.13 for the interpolation, with our own scripts for the force constants and sums", "known_error": "In our tests on crystals that r²SCAN makes magnetic metals, the highest optical frequency at Γ, without any longitudinal shift, was typically 4% from the measured one and at worst 19% (12 crystals), but it gave a stable ferromagnet (hcp Co) a large imaginary mode in two programs."}, "notes": ["The force constants are from frozen waves at 9 distinct wavevectors, on a superlattice that is at least 10 Å across. The softest waves were calculated again with more k-points.", "Its magnetic state has less symmetry than its space group, as has any distortion that comes with it, which can split modes, and where it makes two kinds of one named point, the softer is listed.", "The electrons are smeared by 0.15 eV, which weakens any anomaly that comes from the Fermi surface.", "The sums over the modes are given whether or not the crystal survives to each temperature, and leave out anharmonicity, thermal expansion, the electrons' part and the spins' part.", "The k-points can move a metal's low modes far: in our tests a denser mesh raised one by half in one metal, and made a large imaginary one real in another.", "The spectrum is that of this magnetic state, and weak moments that the real metal lacks could hide an instability.", "An instability that the Fermi surface causes between the calculated wavevectors could be missed, as could a weak one to a uniform strain.", "The Debye temperature is that of a Debye spectrum with the same mean frequency, and can lie far from the usual one, which rests on the sound waves.", "The dispersion's lines are in the reciprocal axes of the conventional cell, and run from Γ up to the wave that doubles the primitive cell. A point with * is interpolated, which is least sure for the lowest branches, and can make a real mode imaginary. The moments make some equivalent directions unlike. Each line is only one of those, and its indices don't say which.", "The vibrations are calculated without spin–orbit coupling, which can shift them with such heavy atoms.", "The remaining notes are on the crystal's structure and ground state.", "A real form can lie above another if it is made at high pressure or temperature. DFT can also misrank two forms, as r²SCAN puts rutile above anatase, and hcp Co above bcc."], "caution": "Some of these results are doubtful; see the notes after them.", "structure": {"cell": {"a": 5.467, "c": 3.231}, "sites": [["Th", "1a", 0, 0, 0], ["Ir", "3g", 0.5, 0, 0.5], ["B", "2c", "1/3", "2/3", 0]], "relaxed_in": "r²SCAN", "starting_structure": "a measured one from the Crystallography Open Database"}, "values": {"has_imaginary_modes": false, "highest_frequency_cm-1": 681, "optical_frequencies_at_gamma_cm-1": [63, 65, 84, 95, 101, 101, 181, 181, 230, 252, 252, 435, 511, 511, 582], "frequencies_at_zone_boundary_cm-1": {"A": [18, 21, 53, 54, 84, 84, 86, 132, 138, 178, 178, 199, 354, 355, 419, 420, 494, 681], "L": [46, 54, 63, 78, 81, 107, 112, 128, 133, 158, 176, 201, 372, 388, 391, 419, 546, 608], "M": [61, 67, 76, 81, 85, 92, 114, 125, 140, 163, 189, 220, 278, 394, 440, 483, 498, 535]}, "dispersion_cm-1": {"(ζ, 0, 0)": {"ζ = 0": [0, 0, 0, 63, 65, 84, 95, 101, 101, 181, 181, 230, 252, 252, 435, 511, 511, 582], "ζ = 1/8*": [25, 27, 48, 64, 66, 86, 95, 102, 106, 180, 183, 229, 256, 268, 440, 506, 510, 577], "ζ = 1/4*": [45, 50, 65, 71, 87, 90, 95, 108, 117, 174, 186, 226, 265, 310, 453, 490, 505, 564], "ζ = 3/8*": [57, 66, 67, 77, 88, 94, 109, 119, 131, 167, 189, 222, 274, 361, 463, 472, 500, 546], "ζ = 1/2": [61, 67, 76, 81, 85, 92, 114, 125, 140, 163, 189, 220, 278, 394, 440, 483, 498, 535]}, "(ζ, ζ, 0)": {"ζ = 0": [0, 0, 0, 63, 65, 84, 95, 101, 101, 181, 181, 230, 252, 252, 435, 511, 511, 582], "ζ = 1/6*": [49, 61, 67, 73, 91, 94, 97, 106, 123, 171, 188, 225, 271, 324, 458, 482, 503, 559], "ζ = 1/4*": [55, 76, 79, 84, 91, 96, 111, 112, 141, 156, 196, 218, 290, 376, 448, 483, 498, 535], "ζ = 1/3*": [55, 82, 82, 87, 94, 96, 117, 117, 145, 147, 208, 208, 300, 413, 413, 497, 508, 510], "ζ = 1/2": [61, 67, 76, 81, 85, 92, 114, 125, 140, 163, 189, 220, 278, 394, 440, 483, 498, 535]}, "(0, 0, ζ)": {"ζ = 0": [0, 0, 0, 63, 65, 84, 95, 101, 101, 181, 181, 230, 252, 252, 435, 511, 511, 582], "ζ = 1/8*": [33, 33, 48, 64, 65, 86, 97, 98, 98, 183, 183, 227, 281, 282, 478, 486, 486, 562], "ζ = 1/4": [51, 51, 60, 61, 88, 90, 91, 91, 108, 182, 182, 218, 344, 345, 427, 428, 525, 570], "ζ = 3/8*": [41, 42, 55, 55, 85, 85, 87, 122, 126, 179, 180, 205, 374, 375, 399, 399, 500, 650], "ζ = 1/2": [18, 21, 53, 54, 84, 84, 86, 132, 138, 178, 178, 199, 354, 355, 419, 420, 494, 681]}}, "density_of_states": {"bin_width_cm-1": 40, "percent_of_modes": [1, 20, 23, 8, 9, 5, 1, 2, 3, 9, 4, 2, 3, 5, 2, 1, 0, 0]}, "mean_frequency_cm-1": 222, "mean_frequency_by_element_cm-1": {"Th": 90, "Ir": 122, "B": 438}, "debye_temperature_of_the_mean_frequency_K": 425, "widest_gap_cm-1": 22, "branch_groups": [{"branches": 12, "range_cm-1": [0, 230], "kinetic_energy_percent": {"Ir": 74, "Th": 25}}, {"branches": 6, "range_cm-1": [252, 681], "kinetic_energy_percent": {"B": 98}}], "zero_point_energy_meV_per_atom": 41.2, "vibrational_free_energy_meV_per_atom": {"50 K": 40, "100 K": 36, "200 K": 16, "298 K": -13, "600 K": -142, "1000 K": -372}, "vibrational_entropy_J_per_K_mol_atoms": {"50 K": 4.8, "100 K": 12.6, "200 K": 24.2, "298 K": 32.5, "600 K": 48.8, "1000 K": 61.2}, "isochoric_heat_capacity_J_per_K_mol_atoms": {"50 K": 8.3, "100 K": 14.1, "200 K": 19.5, "298 K": 21.9, "600 K": 24.1, "1000 K": 24.6}, "isochoric_specific_heat_at_298_K_J_per_g_K": 0.158, "mean_on_site_force_constant_N_per_m": {"Th": 122, "Ir": 210, "B": 129}, "rms_displacement_along_one_axis_at_298_K_Å": {"Th": 0.071, "Ir": 0.073, "B": 0.084}, "rms_displacement_along_one_axis_at_0_K_Å": {"Th": 0.03, "Ir": 0.031, "B": 0.063}, "rms_displacement_by_axis_at_298_K_Å": {"Th": {"c": 0.07, "perpendicular to c": 0.071}, "Ir": {"c": 0.099, "perpendicular to c": 0.056}, "B": {"c": 0.069, "perpendicular to c": 0.091}}}, "ground_state": {"method": "r²SCAN", "program": "dft", "energy_above_hull_meV_per_atom": 23, "magnetic_order": "antiferromagnetic", "kind_of_order_is_decided_in_this_method": false}, "notes_on_the_results": {"notes": ["Those differ slightly, which adds to the error of any difference between the runs, and can by itself fail a check.", "The zone's boundary is listed only where a wave doubles the cell. The softest mode there has 95% of its kinetic energy on Ir, and moves the atoms mostly along c. Ir moves furthest.", "The forces are those of its calculated antiferromagnetic order at 0 K.", "The remaining notes are on the crystal's structure and ground state.", "The crystal lies 23 meV per atom above another structure of this formula, one from our own calculations in space group Ama2.", "The magnetic order is undecided, since the lowest states are too close to rank with confidence. Only some starts reach its moments, and DFT often gives such a metal moments that the real one lacks, so this one's may not be real."]}, "run_times": {"this_property": ["r²SCAN single point, 35 runs (spin-polarised): from 28 s (12 atoms, 576 k-points) to 7.3 min (24 atoms, 288 k-points) on 16 vCPUs, summing to 2.1 h.", "r²SCAN single point, 16 runs (spin-polarised): from 13 min to 27 min (both of those: 48 atoms, 144 k-points) on 16 vCPUs, summing to 4.5 h.", "phonopy, phonon spectrum and thermal properties from given force constants (6 atoms): 1 s on 4 vCPUs (Intel Xeon).", "phonopy, phonon density of states from given force constants (6 atoms): 1 s on 4 vCPUs (Intel Xeon).", "phonopy, phonon dispersion from given force constants (6 atoms): 1 s on 4 vCPUs (Intel Xeon).", "Together these used 106 vCPU-hours."]}}